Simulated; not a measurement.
{"formula": "Bi3InTe4", "space_group": "Pm", "property": "band gap", "method": {"name": "HSE06, without phonons or spin–orbit coupling, but for the values that name the coupling", "program": "dft", "known_error": "In our tests HSE06 closed several narrow gaps, of up to 0.3 eV, and an optical one of 0.75 eV. A zero can also be false where the real crystal has a lower symmetry."}, "notes": ["The calculation keeps the crystal's symmetry, so it could miss a gap that needs orbitals or charges to order, or atoms to pair."], "structure": {"cell": {"a": 7.566, "b": 4.363, "c": 24.623, "beta": 90.15}, "sites": [["Bi", "1a", 0, 0, 0], ["Bi", "1a", 0.0017, 0, 0.2474], ["Bi", "1a", 0.3346, 0, 0.1795], ["Bi", "1a", 0.3333, 0, 0.4266], ["Bi", "1a", 0.6667, 0, 0.5911], ["Bi", "1b", 0.5005, 0.5, 0.0001], ["Bi", "1b", 0.5023, 0.5, 0.2476], ["Bi", "1b", 0.8346, 0.5, 0.1792], ["Bi", "1b", 0.8347, 0.5, 0.4278], ["In", "1a", 0.6661, 0, 0.8385], ["In", "1b", 0.1664, 0.5, 0.5907], ["In", "1b", 0.1673, 0.5, 0.839], ["Te", "1a", -0.0005, 0, 0.781], ["Te", "1a", 0.0123, 0, 0.5108], ["Te", "1a", 0.3258, 0, 0.6532], ["Te", "1a", 0.3332, 0, 0.9175], ["Te", "1a", 0.6697, 0, 0.3566], ["Te", "1a", 0.6679, 0, 0.071], ["Te", "1b", 0.1657, 0.5, 0.3553], ["Te", "1b", 0.167, 0.5, 0.0709], ["Te", "1b", 0.4929, 0.5, 0.5081], ["Te", "1b", 0.4991, 0.5, 0.7801], ["Te", "1b", 0.8317, 0.5, 0.9175], ["Te", "1b", 0.8424, 0.5, 0.6573]], "relaxed_in": "r²SCAN+rVV10", "starting_structure": "a calculated one from the Materials Project"}, "values": {"band_gap_eV": 0.0, "band_gap_with_spin_orbit_eV": 0.0}, "ground_state": {"method": "r²SCAN+rVV10", "program": "dft", "energy_above_hull_meV_per_atom": 29, "band_gap_eV": 0.0, "band_gap_with_spin_orbit_eV": 0.0, "magnetic_order": "none"}, "notes_on_the_results": {"notes": ["When HSE06 is made self-consistent with spin–orbit coupling, there is still no gap."]}, "run_times": {"this_property": ["HSE06 single point with band energies (24 atoms, 15 k-points, bands at 10 k-points): 8.2 min on 32 vCPUs (AMD EPYC).", "r²SCAN+SOC single point with band energies (24 atoms, 36 k-points, with a search for the band edges over many further k-points): 6.6 min on 16 vCPUs (AMD EPYC).", "HSE06+SOC single point with band energies (24 atoms, 15 k-points, bands at 4 k-points): 67 min on 8 vCPUs (Intel Xeon).", "r²SCAN single point (24 atoms, 18 k-points): 32 s on 4 vCPUs (Intel Xeon 6975P-C).", "r²SCAN single point (24 atoms, 120 k-points): 42 s on 16 vCPUs (AMD EPYC).", "r²SCAN single point with band energies (24 atoms, 56 k-points, bands at 105 k-points): 2.4 min on 16 vCPUs (AMD EPYC).", "Together these used 16 vCPU-hours."]}}